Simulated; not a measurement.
{"series": "ZrBr3*, on the clean faces of conductors", "what_changes": "the face", "about": "These values are gathered from the members' own records, and the series may have further members that aren't given here. A pair of members is compared in the methods that have both. The methods disagree on it if two put it in opposite orders, each by more than any stated margin, and it's otherwise too close to tell if one is within that margin. Signs are counted likewise. A percentage is null where the mean size is within the margin. Agreement between methods doesn't show that they're right.", "quantities": [{"quantity": "the energy of ZrBr3(g) → ZrBr3*, in eV", "methods_and_checks": ["Plane-wave PAW DFT. rev-vdW-DF2 made the structures and vibrations, from starts that learned potentials proposed, and r²SCAN+rVV10, optB88-vdW and RPBE are single points on those structures. optB88-vdW is close kin to rev-vdW-DF2, so their agreement shows little, and RPBE has no dispersion, so it binds large fragments too weakly. A star marks what is adsorbed. Each fragment is alone in its cell on a clean face, where a film that grows is crowded and rough. Energies are electronic, with no zero-point energy unless they say so. Against 9 binding energies of H, O and small molecules on Ru, Rh and Ir, derived from measurements, the mean absolute error was 0.33 eV (29% of the mean size) in rev-vdW-DF2, 0.49 (43%) in r²SCAN+rVV10, 0.33 (29%) in optB88-vdW and 0.29 (25%) in RPBE. In rev-vdW-DF2, all of them were too strong. RPBE's error is mostly that of NH₃ and two alkanes, which it binds too weakly or not at all. In rev-vdW-DF2, 7 differences between them of over 0.2 eV (0.61 on average) were 25% off, and 100% had the right sign. So rev-vdW-DF2 missed our pass mark (0.2 eV and 25%, with differences under 50% off and 85% right in sign). Trends between faces are barely tested. No measured case had a halogen, a precursor or a large ligand, or was on Mo or a compound. In all 26 whole reactions that were checked against tabulated enthalpies (of metal halides, carbonyls and RuO₄), all four methods put the way from the gaseous precursor to the film too far uphill, by a mean 1.6 to 1.9 eV a molecule (47% to 57% of the mean size). Their spread doesn't show this error, and how it's shared among the steps is unknown."], "members": [{"member": "D0₂₃-ZrAl₃(110)", "rev-vdW-DF2": -3.09, "r²SCAN+rVV10": -3.05, "optB88-vdW": -3.04, "RPBE": -1.92}, {"member": "ZrSi₂(021)", "rev-vdW-DF2": -3.65, "r²SCAN+rVV10": -3.59, "optB88-vdW": -3.53, "RPBE": -2.03}], "agreement": {"margin": 0.05, "all methods but RPBE": {"on_each_member's_sign": {"agree": 2, "disagree": 0}, "on_each_pair's_order": {"agree": 1, "disagree": 0}}, "all methods": {"on_each_member's_sign": {"agree": 2, "disagree": 0}, "on_each_pair's_order": {"agree": 1, "disagree": 0}}, "r²SCAN+rVV10 against rev-vdW-DF2": {"on_each_member's_sign": {"agree": 2, "disagree": 0}, "on_each_pair's_order": {"agree": 1, "disagree": 0}, "mean_difference": 0.05, "mean_absolute_difference_as_percent_of_the_mean_size": 1.5, "mean_absolute_difference_in_changes_between_members_as_percent_of_their_mean_size": 3.6}, "optB88-vdW against rev-vdW-DF2": {"on_each_member's_sign": {"agree": 2, "disagree": 0}, "on_each_pair's_order": {"agree": 1, "disagree": 0}, "mean_difference": 0.085, "mean_absolute_difference_as_percent_of_the_mean_size": 2.5, "mean_absolute_difference_in_changes_between_members_as_percent_of_their_mean_size": 12.5}, "RPBE against rev-vdW-DF2": {"on_each_member's_sign": {"agree": 2, "disagree": 0}, "on_each_pair's_order": {"agree": 1, "disagree": 0}, "mean_difference": 1.4, "mean_absolute_difference_as_percent_of_the_mean_size": 41.4, "mean_absolute_difference_in_changes_between_members_as_percent_of_their_mean_size": 80.4}}}]}